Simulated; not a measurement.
{"formula": "ErFeO3", "space_group": "Pnma", "property": "the electronic and static permittivities, Born charges and optical vibrations at Γ", "method": {"name": "the dielectric response, starting from the crystal as relaxed in r²SCAN+D3", "program": "our DFT code", "run_in": "r²SCAN+D3, with HSE06's ε∞", "as_run": ["Our DFT code calculated the vibrations at Γ and the Born charges in r²SCAN+D3, from the forces and the Berry phases with atoms moved, for the relaxed crystal, in its magnetic order. Perturbation theory here doesn't take that functional with spin, so the electronic permittivity is HSE06's, on the same structure. In our tests HSE06's electronic permittivity was 5% below the measured one in MnO, and 7 to 25% below PBEsol+U's in four oxides."], "by_quantity": ["birefringence: HSE06, on the structure from r²SCAN+D3, of the electrons alone, at long wavelengths; in size", "electronic permittivity: HSE06, on the structure from r²SCAN+D3", "refractive index: HSE06, on the structure from r²SCAN+D3, of the electrons alone, at long wavelengths"], "in_general": "Perturbation theory gives the electronic permittivity and, except in most magnets, the Born charges. Where it can't take the ground state's functional, another stands in. Harmonic vibrations give the ions' part. Against measurements, r²SCAN's electronic permittivity was typically 5% off (HSE06's 2%), at worst 31% high or 66% low, and the top frequency 3%. Across 120 crystals, r²SCAN's static permittivity was typically 4% off below 20, and 21% above. Our DFT code gives the electrons' response and force constants. A repeat uses VASP. Our own scripts take slopes where runs give only forces or Berry phases, impose symmetry and sum rules, find the modes, and apply Gonze and Lee's formulas.", "caveats": ["Our PAW files hold the 4f electrons of Er in the core, as those of a trivalent ion, so its 4f moments and levels are left out unless a method treats that shell by name."]}, "notes": ["Our DFT code calculated the vibrations at Γ and the Born charges in r²SCAN+D3, from the forces and the Berry phases with atoms moved, for the relaxed crystal, in its magnetic order. Perturbation theory here doesn't take that functional with spin, so the electronic permittivity is HSE06's, on the same structure. In our tests HSE06's electronic permittivity was 5% below the measured one in MnO, and 7 to 25% below PBEsol+U's in four oxides."], "values": {"electronic_permittivity": "4.96 (in HSE06, on the structure from r²SCAN+D3)", "static_permittivity": 27.2, "refractive_index": "2.226 (in HSE06, on the structure from r²SCAN+D3)", "birefringence": "0.057 (in HSE06, on the structure from r²SCAN+D3)", "lowest_optical_vibration_at_Γ_in_cm⁻¹": "74 (in r²SCAN+D3)", "highest_vibration_at_Γ_without_the_longitudinal_shift_in_cm⁻¹": "637 (in r²SCAN+D3)", "highest_vibration_at_Γ_with_the_longitudinal_shift_in_cm⁻¹": 699}, "structure": {"cell": {"a": 5.565, "b": 7.532, "c": 5.197}, "sites": [["Er", "4c", 0.0735, 0.25, 0.4787], ["Fe", "4a", 0, 0, 0], ["O", "4c", 0.4572, 0.25, 0.6181], ["O", "8d", 0.1934, 0.56, 0.6898]], "relaxed_in": "r²SCAN+D3", "starting_structure": "a measured one from the Crystallography Open Database"}, "notes_on_the_results": {"notes": ["Electronic permittivity ε∞, with the ions held: 5.09 along a, 4.83 along b and 4.95 along c, with a mean of 4.96. Well below the gap and above the vibrations, the mean gives a refractive index of 2.226, and the birefringence is 0.057.", "Born charges in e, as means over directions: Er +3.82, Fe +4.31, O1 −2.72 (principal values −3.37, −2.82 and −1.97), O2 −2.70 (principal values −3.55, −2.40 and −2.17).", "Static permittivity, with the ions free and the cell held: 25.8 along a, 29.0 along b and 26.8 along c, with a mean of 27.2. Of the 22.2 that the ions add to the mean, 3.42 comes from the vibration at 242 cm⁻¹ (kinetic energy 66% Fe and 32% O), 3.22 from that at 237 cm⁻¹ (58% O and 37% Fe) and 3.10 from that at 154 cm⁻¹ (48% O, 30% Er and 21% Fe). The lowest vibration that adds 0.1 or more is at 110 cm⁻¹ (79% Er and 18% Fe), and adds 0.10. The polar vibrations' mean frequency, weighted by what each adds and taken over inverse squares, is 226 cm⁻¹.", "Optical vibrations at Γ, without the longitudinal shift, run from 74 to 637 cm⁻¹, and number 57. The lowest one's kinetic energy is 79% Er and 13% O, and the highest one's 100% O. With the field that a long polar wave brings, the highest frequency in any direction is 699 cm⁻¹, and that vibration's kinetic energy is 81% O and 15% Fe.", "For comparison, the crystal was relaxed again and calculated wholly in PBEsol, with a U of 3.5 eV on Fe, without dispersion forces. Its volume there is 0.5% larger. That gives a mean electronic permittivity of 6.38 and a static one of 26.7, with the lowest vibration at 70 cm⁻¹."]}, "run_times": {"this_calculation": ["Our DFT code, r²SCAN+D3 finite-difference Γ-point phonons with their ground state (20 atoms, 72 k-points, spin-polarised): 8.0 min on 16 vCPUs (AMD EPYC).", "Our DFT code, r²SCAN+D3 single point with Berry-phase polarisation, 18 runs (20 atoms, 144 k-points, spin-polarised): 63 s to 4.1 min each on 16 vCPUs, summing to 36 min.", "Our DFT code, HSE06 single point (20 atoms, 24 k-points, spin-polarised): 2.2 min on 16 vCPUs (Intel Xeon).", "Our DFT code, HSE06 DFPT permittivity and Born charges with their ground state (20 atoms, 24 k-points, spin-polarised): 8.4 min on 32 vCPUs (Intel Xeon).", "Our DFT code, PBEsol+U single point (20 atoms, 54 k-points, spin-polarised): 44 s on 4 vCPUs (Intel Xeon).", "Our DFT code, PBEsol+U single point (20 atoms, 200 k-points, spin-polarised): 13 s on 16 vCPUs (AMD EPYC).", "Our DFT code, PBEsol+U relaxation (20 atoms, 54 k-points, spin-polarised, 7 steps): 28 s on 16 vCPUs (AMD EPYC).", "Our DFT code, PBEsol+U single point with band energies, 2 runs (20 atoms, 200 k-points, spin-polarised): 13 s (bands at 10 k-points) and 22 s (bands at 101 k-points) on 16 vCPUs (AMD EPYC).", "Our DFT code, PBEsol+U DFPT Γ-point phonons, permittivity and Born charges with their ground state (20 atoms, 72 k-points, 288-point k-mesh for the field's response in a reduced basis, spin-polarised): 20 min on 16 vCPUs (Intel Xeon).", "Together these used 23 vCPU-hours."]}}